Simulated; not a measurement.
{"formula": "Na3CrO4", "space_group": "P2_1", "property": "Bader charges", "method": {"name": "r²SCAN+U (U = 1 eV on Cr), with Bader's analysis of the density", "program": "our DFT code", "known_error": "In our tests on over 100 crystals, our DFT code's and VASP's mean charges of an element differed by 0.01 e in the median, and by about 0.3 e at most, in perchlorates, where our DFT code's match a calculation with all the electrons."}, "notes": ["A Bader charge is not an oxidation state: in a salt it's usually smaller, and in an alloy it also counts how the atoms share the space.", "Our own script averages the atoms' charges, and gives any maximum of the density on a bond between two like atoms of a non-metal or metalloid to those atoms.", "The remaining notes are on the crystal's structure and ground state.", "r²SCAN+U can choose the wrong magnetic order, or give one to a crystal that really has none.", "With a U, an order of the d orbitals can distort a crystal far more than it really does."], "caution": "The crystal's structure or ground state is in some doubt; see the notes after the results.", "structure": {"cell": {"a": 6.038, "b": 5.484, "c": 7.052, "beta": 90.12}, "sites": [["Na", "2a", 0.1493, 0, 0.2502], ["Na", "2a", 0.3256, 0.4939, 0.4918], ["Na", "2a", 0.3288, 0.4976, 0.0053], ["Cr", "2a", 0.1772, 0.9843, 0.7498], ["O", "2a", 0.0915, 0.5806, 0.2474], ["O", "2a", 0.1901, 0.6754, 0.7474], ["O", "2a", 0.3035, 0.084, 0.9526], ["O", "2a", 0.3071, 0.0806, 0.5484]], "relaxed_in": "r²SCAN+U (U = 1 eV on Cr)", "starting_structure": "a calculated one from the Alexandria database"}, "values": {"mean_charges_e": {"Na": 0.88, "Cr": 2.09, "O": -1.18}, "mean_basin_volumes_Å3": {"Na": 9.2, "Cr": 7.9, "O": 20.2}}, "ground_state": {"method": "r²SCAN+U", "program": "our DFT code", "energy_above_hull_meV_per_atom": 0, "magnetic_order": "ferromagnetic", "kind_of_order_is_decided_in_this_method": false}, "notes_on_the_results": {"notes": ["The remaining notes are on the crystal's structure and ground state.", "The crystal's structure is within 0.1 Å of space group Pmn2_1.", "The crystal's relaxation began in space group Pmn2_1 with 16 atoms in the primitive cell, and didn't keep that symmetry.", "The magnetic order is undecided, since the lowest states are too close to rank with confidence.", "In our tests on oxides of tetravalent or pentavalent Cr, so narrow a gap in r²SCAN with a U was typically a quarter of HSE06's. So it may be several times too narrow, though the only one that we could set against measurement was too wide."]}, "run_times": {"this_property": ["Our DFT code, r²SCAN+U single point with Bader charges (16 atoms, 160 k-points, spin-polarised): 68 s on 16 vCPUs (Intel Xeon)."]}}